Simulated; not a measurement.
{"formula": "Sm6NiBr10", "space_group": "P-1", "property": "effective masses", "method": {"name": "r²SCAN+rVV10 without spin–orbit coupling or phonons, as the bare bands' conductivity masses, averaged over each edge's carriers at 300 K", "program": "Our DFT code and BoltzTraP2 26.3.1", "known_error": "We have no test on the edges of a gap that may lie between d levels, whose masses depend strongly on the functional."}, "notes": ["A carrier's mass is the harmonic mean over directions.", "The distance to the next band is the least at one k-point, among the states within 0.1 eV of the edge.", "Real 4f levels, which are left out, can lie within the gap, and then take the place of a band edge.", "Coordinates of k are in the reciprocal axes of the conventional cell.", "The remaining notes are on the crystal's structure and ground state.", "Sm is calculated as trivalent, with its 4f electrons held in the core, so their moment and levels are left out. Its PAW file is pslibrary's, regenerated with an added f projector that was set by agreement with VASP.", "Sm's empty 4f level may really lie below the conduction band, and narrow the gap. Sm is really divalent in salts such as its diiodide, but is held trivalent here. So this crystal may really lie above a mixture that holds Sm²⁺."], "caution": "Some of these results are doubtful; see the notes after them.", "values": {"electron_mass_mₑ": 0.72, "electron_masses_by_direction_mₑ": {"at 16° from b": 0.45, "at 18° from the normal to the bc plane": 0.68, "at 12° from the normal to the ab plane": 2.2}, "electron_density_of_states_mass_mₑ": 0.98, "effective_density_of_conduction_states_at_300_K_per_cm3": 2.5e+19, "conduction_bottom_at": "zone-boundary point k = (0.5, 0, −0.5)", "distance_to_the_next_conduction_band_eV": 0.12, "hole_mass_mₑ": 1.6, "hole_masses_by_direction_mₑ": {"at 9° from c": 0.85, "at 18° from [1−10]": 2.1, "at 15° from [111]": 3.9}, "hole_density_of_states_mass_mₑ": 2.2, "effective_density_of_valence_states_at_300_K_per_cm3": 8.4e+19, "valence_top_at": "zone-boundary point k = (0.5, 0, 0)", "distance_to_the_next_valence_band_eV": 0.1}, "structure": {"cell": {"a": 7.335, "b": 9.15, "c": 9.173, "alpha": 109.26, "beta": 106.62, "gamma": 97.37}, "sites": [["Sm", "2i", 0.0219, 0.9017, 0.6957], ["Sm", "2i", 0.1228, 0.7497, 0.041], ["Sm", "2i", 0.3694, 0.1838, 0.1421], ["Ni", "1a", 0, 0, 0], ["Br", "2i", 0.0896, 0.8206, 0.3683], ["Br", "2i", 0.196, 0.6354, 0.7272], ["Br", "2i", 0.2695, 0.4632, 0.0833], ["Br", "2i", 0.3772, 0.278, 0.4732], ["Br", "2i", 0.4477, 0.0865, 0.8184]], "relaxed_in": "r²SCAN+rVV10", "starting_structure": "a guess, made by putting other elements into another crystal's structure, and relaxing or resizing it with learned potentials"}, "ground_state": {"method": "r²SCAN+rVV10", "program": "our DFT code", "energy_above_hull_meV_per_atom": 0, "magnetic_order_without_4f_moments": "none"}, "notes_on_the_results": {"notes": ["The gap of these bands, 0.37 eV, is well under HSE06's, 0.62, but HSE06 can overstate the gaps of such compounds, so either may be the nearer.", "The remaining notes are on the crystal's structure and ground state.", "In r²SCAN+rVV10, a gap as narrow as this crystal's is often half the real one, or less."]}, "run_times": {"this_property": ["Our DFT code, r²SCAN+rVV10 single point with band energies, 5 runs (17 atoms, 48 k-points): from 19 s (bands at 61 k-points) to 46 s (bands at 267 k-points) on 16 vCPUs (Intel Xeon), summing to 3.1 min.", "BoltzTraP2, band interpolation and Boltzmann transport (17 atoms, 6 bands, 569 irreducible k-points): 6 s on 4 vCPUs (AMD EPYC).", "Together these used 51 vCPU-minutes."]}}